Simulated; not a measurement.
{"formula": "RhF3", "space_group": "Cmc2_1", "property": "orbital make-up of the electronic states", "method": {"name": "r²SCAN, with Löwdin's projections of the states", "program": "our DFT code", "known_error": "In our tests on 61 crystals, our DFT code and VASP agreed within 0.05 eV on a centre and 1 point on a share nine times in ten, but another choice of orbitals often changes a share by 10 to 60% of itself, and typically moves a centre by 0.1 eV, or by 0.3 for an early metal's d and 0.7 for a metal's p."}, "notes": ["Our DFT code projects the states on free atoms' orbitals, made orthogonal by Löwdin's method, and our own script averages over energy, so counts and shares are approximate.", "A shell's centre is the mean energy of the middle 80% of its filled states, over all its element's atoms, and its marks are the means around their 10% and 90% points. Its count includes its share of the bonds, so a formally empty shell has one too.", "What a shell has below the lowest energy that is counted, as in the 2s bands of N, O and F, is left out, so its count can be short.", "Energies are from the valence-band top, and states are counted down to −12 eV. A shell may have gaps between its marks, so its centre is a mean and needn't be a level. Weight in a distant band can pull a mark far out, and the centre too.", "The shares of the highest filled and the lowest empty state are means over any states that are degenerate with them. Those within 0.3 eV can differ, since a flatter band nearby can outweigh that state.", "The rest of the states lies in shells that aren't named, such as most elements' outer s, or in no orbital, as between the atoms. Most metals' empty p shells aren't projected on, so their neighbours' counts and shares take in part of that weight."], "caution": "The crystal's structure or ground state is in some doubt; see the notes after the results.", "values": {"filled_shells": {"Rh 4d": {"electrons_per_atom": 7.0, "centre_eV": -2.25, "lower_mark_eV": -6.9, "upper_mark_eV": -0.3}, "F 2p": {"electrons_per_atom": 5.5, "centre_eV": -4.92, "lower_mark_eV": -7.1, "upper_mark_eV": -2.6}}, "shares_within_0.3_eV_of_the_valence_band_top_percent": {"Rh 4d": 70, "F 2p": 28, "the rest": 2}, "shares_within_0.3_eV_of_the_conduction_band_bottom_percent": {"Rh 4d": 73, "F 2p": 20, "the rest": 6}, "shares_of_the_highest_filled_state_percent": {"Rh 4d": 70, "F 2p": 28, "the rest": 2}, "shares_of_the_lowest_empty_state_percent": {"Rh 4d": 74, "F 2p": 19, "the rest": 7}}, "structure": {"cell": {"a": 7.596, "b": 10.523, "c": 5.308}, "sites": [["Rh", "8b", 0.245, 0.1247, 0], ["F", "4a", 0, 0.1569, 0.0909], ["F", "4a", 0, 0.4087, 0.4251], ["F", "8b", 0.2076, 0.0412, 0.6706], ["F", "8b", 0.2171, 0.2916, 0.8285]], "relaxed_in": "r²SCAN", "starting_structure": "a guess, made by putting other elements into another crystal's structure, and relaxing or resizing it with learned potentials"}, "ground_state": {"method": "r²SCAN", "program": "our DFT code", "energy_above_hull_meV_per_atom": 91, "magnetic_order": "none"}, "notes_on_the_results": {"notes": ["The remaining notes are on the crystal's structure and ground state.", "The crystal lies 91 meV per atom above another structure of this formula, a measured one (COD 2310599) in space group R-3c.", "In our tests on compounds of Rh, Ir, Pd, Pt or Au with oxygen or a halogen, so narrow a gap in r²SCAN was typically 45 to 65% narrower than HSE06's, which may itself be too wide."]}, "run_times": {"this_property": ["Our DFT code, r²SCAN single point with density of states (16 atoms, 150 k-points, 891-point k-mesh for the density of states): 51 s on 16 vCPUs (Intel Xeon)."]}}